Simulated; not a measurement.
{"formula": "Ru6ZnGa5", "space_group": "Cmmm", "property": "Bader charges", "method": {"name": "r²SCAN, with Bader's analysis of the density", "program": "our DFT code", "known_error": "In our tests on over 100 crystals, our DFT code's and VASP's mean charges of an element differed by 0.01 e in the median, and by about 0.3 e at most, in perchlorates, where our DFT code's match a calculation with all the electrons."}, "notes": ["A Bader charge is not an oxidation state: in a salt it's usually smaller, and in an alloy it also counts how the atoms share the space.", "Our own script averages the atoms' charges, and gives any maximum of the density on a bond between two like atoms of a non-metal or metalloid to those atoms.", "Electrons between the atoms, as in an electride, count as an atom's unless the density has a maximum there."], "caution": "The crystal's structure or ground state is in some doubt; see the notes after the results.", "structure": {"cell": {"a": 4.241, "b": 12.727, "c": 5.999}, "sites": [["Ru", "4k", 0, 0, 0.2549], ["Ru", "8n", 0, 0.3317, 0.2502], ["Zn", "2b", 0.5, 0, 0], ["Ga", "2c", 0.5, 0, 0.5], ["Ga", "4i", 0, 0.1635, 0], ["Ga", "4j", 0, 0.1669, 0.5]], "relaxed_in": "r²SCAN", "starting_structure": "a calculated one from the Alexandria database"}, "values": {"mean_charges_e": {"Ru": -0.51, "Zn": 0.4, "Ga": 0.54}, "mean_basin_volumes_Å3": {"Ru": 16.2, "Zn": 10.5, "Ga": 10.9}}, "ground_state": {"method": "r²SCAN", "program": "our DFT code", "energy_above_hull_meV_per_atom": 34, "magnetic_order": "ferromagnetic", "kind_of_order_is_decided_in_this_method": false}, "notes_on_the_results": {"notes": ["The remaining notes are on the crystal's structure and ground state.", "The magnetic order is undecided, since the lowest states are too close to rank with confidence. DFT often gives a metal weak moments that the real one lacks, so this one's may not be real.", "The ground state leaves out spin–orbit coupling, which is strong on Ru, and can change or remove the moments, and with them the order and any gap."]}, "run_times": {"this_property": ["Our DFT code, r²SCAN single point with Bader charges (12 atoms, 540 k-points, spin-polarised): 33 s on 16 vCPUs (AMD EPYC)."]}}